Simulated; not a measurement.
{"material": "amorphous Si₀.₇Y₀.₃O₁.₁₃N₀.₄₈ on GaN", "family": "amorphous insulators on GaN and silicon carbide", "design": {"channel": "GaN", "host": "Si", "guest": "Y", "share": 0.3, "nitrogen": 0.3}, "what": "one cell of amorphous Si₀.₇Y₀.₃O₁.₁₃N₀.₄₈", "formula": "Y13N21O50Si31", "method": "Quenched from the melt with the learned potential PET-MAD, which also gave the vibrations, and relaxed with its cell in r²SCAN (our DFT code). The gap with vibrations is from one snapshot, so its difference from the gap at rest is noisy. A gap is at Γ. It passes over one filled level for every 20 anions, and up to as many empty ones that are spread over fewer than ten atoms. The optical permittivity is from r²SCAN in VASP.", "check_against_measurements": {"summary": "Barriers for holes were compared with 18 photoemission values from three groups, mostly of simple oxides on GaN. A change of insulator within one group's values was 0.63 eV off, against 1.03 eV for predicting no change, but among the metal oxides alone it was hardly better than predicting no change. Barriers for electrons failed the same check (1.6 eV off, no better than no change), and oxynitrides, the interface's own dipole and the other properties are unchecked.", "properties": {"barrier for holes": {"bar": "missed, with an error in a change of 0.63 eV, where 0.5 was allowed and predicting no change gives 1.03", "least_change_taken_as_resolved": "0.65 eV"}}, "failed": {"barrier for electrons": "an error in a change of 1.63 eV, against a bar of 0.50 and 1.60 for predicting no change"}}, "known_limit": "Against 12 measured cases on GaN and SiC, ten of this method's conduction edges were within about 0.8 eV, as often high as low. MgO's was about 3 eV too low, and that of an oxide of Al and Ti 1.5 eV too high. So a change in the barrier for electrons between insulators was no better than predicting none.", "caveats": ["By our own rule, a cell is partly crystallised if its cations' strongest Bragg peak is over half a perfect crystal's. Glassy ones have 0.15 to 0.4 of it, and some lie between.", "The hybrid's gaps of these glasses can miss those of real films by about 2 eV either way. Silica's is 9.9 eV against a measured 8.9 (Afanas'ev and Stesmans, 2000), and MgO's barriers on GaN are 2.3 eV for holes and 0.1 for electrons, against a measured 1.2 and 2.8 (Supardan and colleagues, 2019)."], "quench_ps": 13.8, "partly_crystallised": false, "density_g_cm3": 3.316, "optical_permittivity_zz": 3.138, "gap_ev": {"r2scan": 3.818, "hse06": 4.752, "dielectric_dependent_pbe0": 6.106, "dielectric_dependent_pbe0_with_vibrations": 5.993}, "cations": {"Si": {"anions_around": 3.968, "median_bond_angstrom": 1.66}, "Y": {"anions_around": 6.615, "median_bond_angstrom": 2.384}}, "largest_force_left_ev_angstrom": 0.051, "structure_from_learned_potential": {"lattice_angstrom": [[11.575, 0.0, 0.0], [0.0, 11.575, 0.0], [0.0, 0.0, 11.575]], "sites_fractional": [["Y", 0.8906, 0.5058, 0.5427], ["Si", 0.096, 0.0278, 0.5342], ["Si", 0.9327, 0.177, 0.9176], ["Si", 0.016, 0.8527, 0.3542], ["Si", 0.2097, 0.9421, 0.7529], ["O", 0.0751, 0.1648, 0.5074], ["O", 0.8866, 0.3864, 0.6963], ["N", 0.6448, 0.0351, 0.9669], ["Si", 0.679, 0.6512, 0.7828], ["O", 0.0587, 0.7004, 0.0053], ["O", 0.6354, 0.7004, 0.6559], ["N", 0.4429, 0.1598, 0.5004], ["Si", 0.3897, 0.3142, 0.8384], ["O", 0.0518, 0.7318, 0.7643], ["O", 0.3943, 0.238, 0.7173], ["O", 0.3528, 0.23, 0.9427], ["O", 0.6694, 0.9928, 0.2155], ["O", 0.7644, 0.0935, 0.3827], ["O", 0.3194, 0.3694, 0.5436], ["Si", 0.3184, 0.5088, 0.5288], ["O", 0.9485, 0.6747, 0.5895], ["Si", 0.6695, 0.7089, 0.0171], ["Si", 0.8582, 0.9429, 0.5591], ["Si", 0.5901, 0.3447, 0.2336], ["O", 0.0328, 0.1616, 0.2769], ["O", 0.9411, 0.4822, 0.9003], ["Y", 0.5805, 0.4594, 0.9995], ["N", 0.5973, 0.7086, 0.8879], ["O", 0.9466, 0.3275, 0.1304], ["Si", 0.0369, 0.2117, 0.1386], ["O", 0.8855, 0.8772, 0.6827], ["Y", 0.1693, 0.7297, 0.5628], ["Si", 0.6371, 0.946, 0.0787], ["O", 0.7098, 0.485, 0.5487], ["O", 0.7825, 0.6078, 0.0165], ["N", 0.5809, 0.4321, 0.3569], ["N", 0.7098, 0.8212, 0.0929], ["Y", 0.023, 0.5388, 0.0946], ["N", 0.7334, 0.8766, 0.5112], ["Y", 0.2307, 0.727, 0.2816], ["O", 0.5315, 0.365, 0.5915], ["Si", 0.8036, 0.2873, 0.0987], ["N", 0.6496, 0.1566, 0.7714], ["Si", 0.2709, 0.517, 0.9502], ["Si", 0.988, 0.3953, 0.7905], ["N", 0.5216, 0.8998, 0.6619], ["O", 0.1066, 0.0049, 0.673], ["O", 0.4141, 0.0198, 0.328], ["N", 0.3, 0.43, 0.8314], ["Si", 0.1067, 0.4885, 0.3562], ["Si", 0.8044, 0.178, 0.4848], ["O", 0.7959, 0.1722, 0.1797], ["O", 0.4178, 0.5972, 0.258], ["N", 0.7006, 0.3775, 0.1409], ["O", 0.5002, 0.9256, 0.1086], ["O", 0.2124, 0.0067, 0.4611], ["Si", 0.9229, 0.7444, 0.7079], ["Y", 0.7182, 0.8191, 0.3015], ["O", 0.1589, 0.8785, 0.8761], ["O", 0.1179, 0.3453, 0.371], ["N", 0.8279, 0.6801, 0.7969], ["O", 0.3108, 0.7796, 0.4354], ["O", 0.4807, 0.3754, 0.153], ["N", 0.1607, 0.5349, 0.2311], ["N", 0.2792, 0.8493, 0.669], ["Y", 0.5004, 0.0472, 0.8104], ["O", 0.6076, 0.6772, 0.3607], ["O", 0.7022, 0.2677, 0.5174], ["Si", 0.4183, 0.2735, 0.5818], ["Si", 0.223, 0.5266, 0.7533], ["Si", 0.033, 0.2382, 0.3976], ["N", 0.0165, 0.1264, 0.0245], ["O", 0.8648, 0.0772, 0.8459], ["O", 0.2856, 0.0478, 0.8046], ["O", 0.1672, 0.4513, 0.0181], ["O", 0.973, 0.5114, 0.3804], ["O", 0.844, 0.0854, 0.5817], ["Si", 0.8247, 0.5623, 0.8867], ["Si", 0.4331, 0.6359, 0.1215], ["Si", 0.519, 0.573, 0.3608], ["Y", 0.2094, 0.1101, 0.9652], ["O", 0.0935, 0.4683, 0.7283], ["N", 0.293, 0.5908, 0.6461], ["O", 0.1984, 0.5401, 0.4561], ["Y", 0.4156, 0.7502, 0.7664], ["O", 0.357, 0.7583, 0.1141], ["N", 0.2274, 0.6334, 0.8641], ["N", 0.5794, 0.2034, 0.2853], ["O", 0.4031, 0.873, 0.9113], ["O", 0.0187, 0.2692, 0.8437], ["O", 0.0799, 0.7336, 0.395], ["N", 0.9879, 0.9381, 0.4785], ["Si", 0.637, 0.8367, 0.6094], ["Si", 0.7305, 0.1199, 0.8851], ["Si", 0.6293, 0.39, 0.4898], ["Y", 0.3829, 0.9408, 0.5111], ["N", 0.803, 0.2468, 0.9559], ["O", 0.9017, 0.2722, 0.4378], ["O", 0.1195, 0.9002, 0.2676], ["O", 0.8961, 0.8222, 0.2946], ["N", 0.7022, 0.5072, 0.8271], ["N", 0.3842, 0.5346, 0.0345], ["O", 0.2834, 0.9799, 0.087], ["Si", 0.3834, 0.8879, 0.0479], ["Si", 0.6978, 0.1202, 0.2632], ["O", 0.5211, 0.3592, 0.8555], ["O", 0.4349, 0.5599, 0.4724], ["Si", 0.1219, 0.7398, 0.8886], ["Y", 0.2926, 0.3785, 0.172], ["Si", 0.4485, 0.1569, 0.3542], ["Y", 0.2341, 0.0572, 0.266], ["O", 0.1783, 0.2275, 0.133], ["Y", 0.6801, 0.3358, 0.7316], ["O", 0.5733, 0.6364, 0.1034], ["O", 0.3425, 0.2266, 0.2907]]}, "structure_after_r2scan": {"lattice_angstrom": [[11.578, -0.092, 0.175], [-0.092, 11.402, 0.272], [0.175, 0.272, 11.845]], "sites_fractional": [["Y", 0.8912, 0.5213, 0.5502], ["Si", 0.0951, 0.0251, 0.5276], ["Si", 0.9352, 0.175, 0.9229], ["Si", 0.0183, 0.8496, 0.3589], ["Si", 0.2072, 0.9455, 0.7471], ["O", 0.0762, 0.1645, 0.4965], ["O", 0.882, 0.3953, 0.7013], ["N", 0.6397, 0.0382, 0.9704], ["Si", 0.6803, 0.6565, 0.7937], ["O", 0.0534, 0.6969, 0.9984], ["O", 0.6302, 0.6986, 0.6695], ["N", 0.4401, 0.159, 0.501], ["Si", 0.3906, 0.3128, 0.8338], ["O", 0.0538, 0.7371, 0.7644], ["O", 0.4011, 0.241, 0.7154], ["O", 0.3731, 0.2072, 0.9291], ["O", 0.6629, 0.9916, 0.2139], ["O", 0.7497, 0.0821, 0.3827], ["O", 0.3156, 0.3641, 0.5455], ["Si", 0.3144, 0.5059, 0.5281], ["O", 0.955, 0.6867, 0.5953], ["Si", 0.6722, 0.7094, 0.0225], ["Si", 0.8564, 0.9397, 0.5547], ["Si", 0.5921, 0.3486, 0.2321], ["O", 0.039, 0.1556, 0.2701], ["O", 0.9393, 0.4807, 0.901], ["Y", 0.5766, 0.4553, 0.9973], ["N", 0.6011, 0.7156, 0.8964], ["O", 0.9522, 0.3254, 0.1272], ["Si", 0.0445, 0.2095, 0.1333], ["O", 0.8827, 0.8832, 0.6814], ["Y", 0.1744, 0.7332, 0.5679], ["Si", 0.6358, 0.9445, 0.0819], ["O", 0.7119, 0.4851, 0.5422], ["O", 0.7845, 0.6092, 0.0176], ["N", 0.585, 0.4353, 0.3513], ["N", 0.7117, 0.8204, 0.097], ["Y", 0.0207, 0.5396, 0.0999], ["N", 0.7363, 0.8653, 0.5122], ["Y", 0.2366, 0.7286, 0.2913], ["O", 0.5325, 0.3651, 0.5816], ["Si", 0.8071, 0.2869, 0.0998], ["N", 0.6545, 0.1715, 0.7811], ["Si", 0.2679, 0.5125, 0.9515], ["Si", 0.9827, 0.3984, 0.7921], ["N", 0.526, 0.9057, 0.6654], ["O", 0.1041, 0.9969, 0.6634], ["O", 0.4157, 0.0219, 0.3316], ["N", 0.2899, 0.4205, 0.839], ["Si", 0.1059, 0.4913, 0.3569], ["Si", 0.7977, 0.1718, 0.4725], ["O", 0.7968, 0.1717, 0.186], ["O", 0.4127, 0.5898, 0.2545], ["N", 0.7022, 0.3777, 0.1354], ["O", 0.4996, 0.9134, 0.1136], ["O", 0.213, 0.0007, 0.4588], ["Si", 0.9261, 0.7515, 0.7111], ["Y", 0.7226, 0.8199, 0.3012], ["O", 0.1598, 0.8793, 0.8735], ["O", 0.1182, 0.3451, 0.3527], ["N", 0.8295, 0.684, 0.7999], ["O", 0.316, 0.7805, 0.4414], ["O", 0.4798, 0.3791, 0.1586], ["N", 0.1554, 0.5487, 0.2327], ["N", 0.2845, 0.8517, 0.6738], ["Y", 0.4999, 0.0616, 0.8177], ["O", 0.5998, 0.6818, 0.3506], ["O", 0.7014, 0.2666, 0.5035], ["Si", 0.4186, 0.2729, 0.5793], ["Si", 0.2226, 0.5231, 0.7554], ["Si", 0.0328, 0.2332, 0.3846], ["N", 0.0229, 0.1257, 0.0243], ["O", 0.8646, 0.0768, 0.8559], ["O", 0.2738, 0.0571, 0.794], ["O", 0.1649, 0.4512, 0.0297], ["O", 0.9739, 0.5061, 0.394], ["O", 0.8369, 0.0823, 0.5728], ["Si", 0.8256, 0.5634, 0.8917], ["Si", 0.4299, 0.629, 0.1182], ["Si", 0.515, 0.5715, 0.3538], ["Y", 0.2134, 0.0985, 0.9623], ["O", 0.0908, 0.473, 0.7299], ["N", 0.2918, 0.5844, 0.6429], ["O", 0.199, 0.5351, 0.4529], ["Y", 0.421, 0.7606, 0.776], ["O", 0.3519, 0.7506, 0.1089], ["N", 0.2268, 0.6304, 0.8612], ["N", 0.5777, 0.205, 0.2857], ["O", 0.4044, 0.886, 0.9152], ["O", 0.0168, 0.2696, 0.8408], ["O", 0.0851, 0.7329, 0.4057], ["N", 0.9861, 0.9385, 0.4739], ["Si", 0.6368, 0.8362, 0.6128], ["Si", 0.7321, 0.1263, 0.8917], ["Si", 0.6334, 0.3912, 0.4814], ["Y", 0.3865, 0.9433, 0.5151], ["N", 0.8083, 0.2446, 0.9637], ["O", 0.899, 0.2596, 0.4155], ["O", 0.1225, 0.8998, 0.2699], ["O", 0.9009, 0.813, 0.302], ["N", 0.7028, 0.5093, 0.8366], ["N", 0.3821, 0.5316, 0.0305], ["O", 0.286, 0.9759, 0.0913], ["Si", 0.3846, 0.8855, 0.0506], ["Si", 0.6916, 0.1174, 0.2637], ["O", 0.5149, 0.3764, 0.8462], ["O", 0.4316, 0.5558, 0.4653], ["Si", 0.1218, 0.7379, 0.8845], ["Y", 0.2877, 0.3829, 0.1844], ["Si", 0.4468, 0.1598, 0.3578], ["Y", 0.2392, 0.0563, 0.2656], ["O", 0.1871, 0.225, 0.1275], ["Y", 0.6741, 0.352, 0.7261], ["O", 0.5708, 0.6299, 0.1029], ["O", 0.34, 0.23, 0.2983]]}, "run_times": ["r²SCAN and HSE06 on the channel's crystal in our DFT code (4 atoms): 11 s on 16 vCPUs (Intel Xeon).", "melt, quench and vibrations of the glass with PET-MAD, 6 runs (115 atoms): 2,592 to 3,062 s each on 4 vCPUs (AMD EPYC).", "r²SCAN relaxation of the glass in our DFT code, 6 runs (115 atoms): 196 to 542 s each on 16 vCPUs (Intel Xeon).", "levels of the glass in our DFT code, once with HSE06 and twice with dielectric-dependent PBE0, 6 runs (115 atoms): 278 to 469 s each on 16 vCPUs (Intel Xeon).", "melt and quench of the insulator on the channel with PET-MAD, 10 runs (298 atoms): 813 to 1,959 s each on 16 vCPUs (AMD EPYC, Intel Xeon).", "r²SCAN relaxation of the stack in our DFT code, 10 runs (388 atoms): 328 to 979 s each on 16 vCPUs (Intel Xeon)."]}